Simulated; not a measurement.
{"series": "CH* → C* + H* on Mo(110)", "what_changes": "the layer that covers the face", "about": "These values are gathered from the members' own records, and the series may have further members that aren't given here. A pair of members is compared in the methods that have both. The methods disagree on it if two put it in opposite orders, each by more than any stated margin, and it's otherwise too close to tell if one is within that margin. Signs are counted likewise. A percentage is null where the mean size is within the margin. Agreement between methods doesn't show that they're right.", "quantities": [{"quantity": "the top above the reactants, in eV", "methods_and_checks": ["Plane-wave PAW DFT. rev-vdW-DF2 made the structures and vibrations, from starts that learned potentials proposed, and r²SCAN+rVV10, optB88-vdW and RPBE are single points on those structures. optB88-vdW is close kin to rev-vdW-DF2, so their agreement shows little. RPBE has no dispersion, so it binds large fragments too weakly, to the slab and to each other. A star marks what is adsorbed. Energies are electronic, with no zero-point energy unless they say so. PET-MAD ran with D3 dispersion. A covered cell keeps its whole layer, and no barrier to getting through that is counted. Against 15 barriers of small molecules on Ru, Rh, Ir and NiAl, derived from measurements (three are those of functionals that match molecular beams, one of them RPBE), the mean absolute error was 0.41 eV (46% of the mean size) in rev-vdW-DF2, 0.50 (55%) in r²SCAN+rVV10, 0.35 (39%) in optB88-vdW and 0.16 (18%) in RPBE. On average rev-vdW-DF2 put the 7 from the gas 0.56 eV (77%) too low, the 5 splittings on the surface 0.29 eV (31%) too low and the 3 recombinations 0.28 eV (22%) too high. In rev-vdW-DF2, 29 differences between them of over 0.2 eV (0.87 on average) were 58% off, and 86% had the right sign. So rev-vdW-DF2 missed our pass mark (0.2 eV and 25%, with differences under 50% off and 85% right in sign). RPBE met it. Trends between faces are barely tested. No measured case had a halogen, a precursor or a large ligand, or was on Mo or a silicide. That check is of clean faces. Among spectators only two values were checked, water's binding among O on Ru and CO's barrier to burning among O on Rh (with 0.44 of a layer, against the measured 0.5), and the mean absolute error was 0.18 eV (20% of the mean size) in rev-vdW-DF2, 0.33 (37%) in r²SCAN+rVV10, 0.18 (21%) in optB88-vdW and 0.27 (30%) in RPBE. These are too few for a pass."], "members": [{"member": "none", "rev-vdW-DF2": 1.11, "r²SCAN+rVV10": 1.18, "optB88-vdW": 1.17, "RPBE": 1.24}, {"member": "O*, 12 in the cell, or 10.7 a nm²", "note": "Its own record lists doubts. ", "rev-vdW-DF2": 0.98, "r²SCAN+rVV10": 1.02, "optB88-vdW": 1.09, "RPBE": 1.21}], "agreement": {"margin": 0.05, "all methods but RPBE": {"on_each_member's_sign": {"agree": 2, "disagree": 0}, "on_each_pair's_order": {"agree": 1, "disagree": 0}}, "all methods": {"on_each_member's_sign": {"agree": 2, "disagree": 0}, "on_each_pair's_order": {"agree": 0, "disagree": 0, "too_close_to_tell": 1}}, "r²SCAN+rVV10 against rev-vdW-DF2": {"on_each_member's_sign": {"agree": 2, "disagree": 0}, "on_each_pair's_order": {"agree": 1, "disagree": 0}, "mean_difference": 0.055, "mean_absolute_difference_as_percent_of_the_mean_size": 5.3, "mean_absolute_difference_in_changes_between_members_as_percent_of_their_mean_size": 23.1}, "optB88-vdW against rev-vdW-DF2": {"on_each_member's_sign": {"agree": 2, "disagree": 0}, "on_each_pair's_order": {"agree": 1, "disagree": 0}, "mean_difference": 0.085, "mean_absolute_difference_as_percent_of_the_mean_size": 8.1, "mean_absolute_difference_in_changes_between_members_as_percent_of_their_mean_size": 38.5}, "RPBE against rev-vdW-DF2": {"on_each_member's_sign": {"agree": 2, "disagree": 0}, "on_each_pair's_order": {"agree": 0, "disagree": 0, "too_close_to_tell": 1}, "mean_difference": 0.18, "mean_absolute_difference_as_percent_of_the_mean_size": 17.2, "mean_absolute_difference_in_changes_between_members_as_percent_of_their_mean_size": 76.9}}}]}